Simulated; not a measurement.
{"formula": "CaTi2O2(PO4)2", "space_group": "Fdd2", "property": "band gap under pressure", "method": {"name": "r²SCAN, from cells of slightly less and more volume with the shape and atoms relaxed, at 0 K", "program": "dft", "known_error": "In our tests of r²SCAN on nine mostly stiff crystals without moments, the gap's dE/d ln V was on average 1.0 eV from the measured one and its dE/dP 7 meV per GPa, though a soft crystal's error per GPa can be many times that."}, "notes": ["The remaining notes are on the crystal's structure and ground state.", "In a wide-gap oxide of Ti, V, Nb, Ta, Mo or W, the gap in r²SCAN is typically 0 to 15% below the measured edge of absorption, by our tests."], "structure": {"cell": {"a": 11.732, "b": 16.102, "c": 7.223}, "sites": [["Ca", "8a", 0, 0, 0], ["Ti", "16b", 0.1152, 0.1201, 0.6108], ["P", "16b", 0.0002, 0.2081, 0.9953], ["O", "16b", 0.0001, 0.4171, 0.9955], ["O", "16b", 0.0117, 0.15, 0.828], ["O", "16b", 0.0141, 0.3482, 0.6659], ["O", "16b", 0.1045, 0.2347, 0.4766], ["O", "16b", 0.1071, 0.2631, 0.0139]], "relaxed_in": "r²SCAN", "starting_structure": "a calculated one from the Materials Project"}, "values": {"gap_slope_with_pressure_meV_per_GPa": -26.3, "gap_slope_with_log_volume_eV": 3.1, "least_direct_gap_slope_with_log_volume_eV": 3.1, "hydrostatic_bulk_modulus_GPa": 118}, "ground_state": {"method": "r²SCAN", "program": "dft", "energy_above_hull_meV_per_atom": 44, "band_gap_eV": 3.06, "magnetic_order": "none"}, "notes_on_the_results": {"notes": ["With 2% less and more volume (steps of 0.02 in ln V), and the shape and atoms relaxed, the pressure changes by +2.46 and −2.26 GPa, which is a bulk modulus of 118 GPa. Each 1% of volume changes a by 0.47%, b by 0.37% and c by 0.16%.", "The r²SCAN gap changes by −64 meV when squeezed and by +60 meV when stretched, so dE/d ln V is 3.10 eV and dE/dP is −26.3 meV per GPa.", "The gap stays direct, so the least direct gap has nearly the same slope."]}, "run_times": {"this_property": ["r²SCAN relaxation in a fixed cell, 6 runs (30 atoms, 135 k-points): from 29 s to 89 s (both of those: 4 steps) on 16 vCPUs, summing to 5.2 min.", "r²SCAN single point with band energies, 3 runs (30 atoms, 32 k-points, bands at 39 k-points): 10 to 24 s each on 16 vCPUs, summing to 50 s.", "Together these used 97 vCPU-minutes."]}}